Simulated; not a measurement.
{"formula": "Na3AmF8", "space_group": "I4/mmm", "property": "Bader charges", "method": {"name": "r²SCAN, with Bader's analysis of the density", "program": "our DFT code", "known_error": "In our tests on over 100 crystals, our DFT code's and VASP's mean charges of an element differed by 0.01 e in the median, and by about 0.3 e at most, in perchlorates, where our DFT code's match a calculation with all the electrons."}, "notes": ["A Bader charge is not an oxidation state: in a salt it's usually smaller, and in an alloy it also counts how the atoms share the space.", "Our own script averages the atoms' charges, and gives any maximum of the density on a bond between two like atoms of a non-metal or metalloid to those atoms.", "The values leave out spin–orbit coupling.", "The remaining notes are on the crystal's structure and ground state.", "Nearly all the compounds of Am from which the hull is built are copies of like elements' compounds, so a missing competing phase is likelier than usual.", "A partly filled 5f shell has several states in r²SCAN, and a calculation can end in one that is up to 0.1 eV per atom above the lowest, with another gap and another ranking of the magnetic orders. In our tests against measurement, r²SCAN bound trivalent americium too weakly, by about 0.8 eV for each Am atom, and tetravalent by 0.4. So it can make americium divalent where it really isn't.", "r²SCAN puts the filled 5f levels of americium too high and the empty ones too low, so the real gap may be much wider than r²SCAN's, as it was by 1.5 to 2 eV in our tests of three dioxides.", "r²SCAN can choose the wrong magnetic order, or give one to a crystal that really has none."], "caution": "The crystal's structure or ground state is in some doubt; see the notes after the results.", "structure": {"cell": {"a": 5.397, "c": 10.652}, "sites": [["Na", "2a", 0, 0, 0], ["Na", "4d", 0, 0.5, 0.25], ["Am", "2b", 0, 0, 0.5], ["F", "16m", 0.2336, 0.2336, 0.3831]], "relaxed_in": "r²SCAN", "starting_structure": "a calculated one, made by putting other elements into a structure from the Materials Project or the Crystallography Open Database, with its cell estimated from like compounds, by learned potentials and a fit to DFT's volumes"}, "values": {"mean_charges_e": {"Na": 0.91, "Am": 2.86, "F": -0.7}, "mean_basin_volumes_Å3": {"Na": 8.0, "Am": 13.7, "F": 14.6}}, "ground_state": {"method": "r²SCAN", "program": "our DFT code", "energy_above_hull_meV_per_atom": 0, "magnetic_order": "ferromagnetic", "kind_of_order_is_decided_in_this_method": false}, "notes_on_the_results": {"notes": ["The remaining notes are on the crystal's structure and ground state.", "The ground state's moments on americium are the spins alone, without the orbital moments that spin–orbit coupling brings. The real moments on americium, and their order, may be quite different, or they may vanish.", "The magnetic order is undecided, since the lowest states are too close to rank with confidence.", "A distortion to a lower symmetry strains the crystal by up to 0.8%, which is averaged out in the structure that is given."]}, "run_times": {"this_property": ["Our DFT code, r²SCAN single point with Bader charges (12 atoms, 245 k-points, spin-polarised): 69 s on 4 vCPUs (Intel Xeon)."]}}